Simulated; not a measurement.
{"formula": "Cd4Al6O12Te", "space_group": "I-43m", "property": "spin–orbit splittings at the band edges", "method": {"name": "r²SCAN with spin–orbit coupling", "program": "dft", "known_error": "In our tests on 11 semiconductors with no atom heavier than tellurium, r²SCAN's split-off energies were typically 5% under the measured ones (in Carrier and Wei, arXiv:cond-mat/0403409), while its gaps are usually too narrow, and its spin splittings have had only one test against measurement (Sakano et al., arXiv:1205.3005)."}, "notes": ["The bands, and so the gap, were made self-consistent with spin–orbit coupling, with no atom moved.", "Coordinates of k are in the reciprocal axes of the conventional cell.", "The remaining notes are on the crystal's structure and ground state.", "The gap in r²SCAN is typically 20 to 30% too narrow, by our tests.", "With spin–orbit coupling a gap in r²SCAN is usually too narrow, so it needn't be nearer the real one than the gap without."], "values": {"r²SCAN_gap_without_the_coupling_eV": 3.13, "r²SCAN_gap_with_the_coupling_eV": 3.01, "valence_top_at": "near k = (0.42, 0.42, 0.42)", "conduction_bottom_at": "Γ", "valence_spin_splitting_meV": 0, "conduction_spin_splitting_meV": 0, "conduction_spin_splitting_coefficient_α_eV_Å": "under 0.05"}, "structure": {"cell": {"a": 8.977}, "sites": [["Cd", "8c", 0.1799, 0.1799, 0.1799], ["Al", "12d", 0.25, 0.5, 0], ["O", "24g", 0.1436, 0.1436, 0.4207], ["Te", "2a", 0, 0, 0]], "relaxed_in": "r²SCAN", "starting_structure": "a calculated one from the Materials Project"}, "ground_state": {"method": "r²SCAN", "program": "dft", "energy_above_hull_meV_per_atom": 0, "magnetic_order": "none"}, "notes_on_the_results": {"notes": ["Without the coupling, neither edge is a threefold level that lies clear of the other bands, so no split-off energy is given.", "Spins at the valence edge: the band's two branches lie within 1 meV of each other. The edge is a valley away from the k-points at which time reversal makes them meet, so it has no linear coefficient.", "Spins at the conduction edge: the band's two branches lie within 1 meV of each other. Near Γ they have no splitting that is linear in k, or one with a coefficient under 0.05 eV Å."]}, "run_times": {"this_property": ["r²SCAN+SOC single point with band energies (23 atoms, 3×3×3 k-mesh, with a search for the band edges over many further k-points): 40 s on 16 vCPUs (AMD EPYC)."]}}